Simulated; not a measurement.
{"formula": "Bi3TaO7", "space_group": "P-1", "property": "point defect", "of": {"defect": "Ta on Bi's site", "site": ["Bi", "2i", 0.4866, 0.0135, 0.7562]}, "method": {"name": "HSE06 supercell at one k-point, with the atoms held where r²SCAN left them after a search in PBEsol, and corrected for its size", "program": "VASP 6.6.1, with our DFT code for the band gap and the permittivities, and pydefect 0.10.1 for the correction"}, "notes": ["Only the nearest neighbours are listed, so longer bonds may be left out.", "In such a compound of Bi and Ta, HSE06's gap may be too wide as well as too narrow, and the levels' depths err with it.", "The remaining notes are on the crystal's structure and ground state.", "With spin–orbit coupling a gap in r²SCAN is usually too narrow, so it needn't be nearer the real one than the gap without."], "caution": "Some of these results are doubtful; see the notes after them.", "structure": {"cell": {"a": 6.668, "b": 6.979, "c": 7.626, "alpha": 73.2, "beta": 88.99, "gamma": 75.71}, "sites": [["Bi", "2i", 0.2596, 0.4903, 0.3798], ["Bi", "2i", 0.267, 0.5361, 0.8718], ["Bi", "2i", 0.4866, 0.0135, 0.7562], ["Ta", "1a", 0, 0, 0], ["Ta", "1b", 0, 0, 0.5], ["O", "2i", 0.0894, 0.9333, 0.7672], ["O", "2i", 0.1055, 0.6987, 0.1249], ["O", "2i", 0.1008, 0.6979, 0.5294], ["O", "2i", 0.2748, 0.0418, 0.4347], ["O", "2i", 0.2743, 0.0522, 0.0319], ["O", "2i", 0.4734, 0.3346, 0.1298], ["O", "2i", 0.4743, 0.3807, 0.689]], "relaxed_in": "r²SCAN", "starting_structure": "a guess, made by putting other elements into another crystal's structure, and relaxing or resizing it with learned potentials"}, "values": {"host_band_gap_eV": 3.73, "stable_charges": [2, 0], "further_charges_may_be_stable": true, "transition_levels": [{"charges": "+2/0", "above_valence_band_eV": 3.2, "below_conduction_band_eV": 0.53}]}, "ground_state": {"method": "r²SCAN", "program": "our DFT code", "energy_above_hull_meV_per_atom": 0, "magnetic_order": "none"}, "notes_on_the_results": {"notes": ["Charges from +2 to 0 were calculated, in a supercell of 66 atoms whose images lie 10.0 Å apart. There, at one mean-value k-point, away from Γ, VASP relaxed 13 defect structures with PBEsol, and then, with r²SCAN, the best at each charge that the defect held. A relaxation stops, often at its first step in the second functional, once it is predicted to gain under 4 meV more in the first or 8 meV in the second, and that gain is counted. One that runs out of steps may have up to 50 meV left. The size correction (after Kumagai and Oba) uses a static permittivity of 40 to 120 by axis. Of three sites it is on the one that is lowest at a charge of +2, by 0.31 and 1.82 eV in PBEsol. Its other charges were started only there, and on another site its levels may differ.", "VASP then ran HSE06 on three of the defect's structures and on the perfect cell, with the atoms held. Those are the states that were stable in r²SCAN or might become so, with any other spin that lay lowest in PBEsol but that neither of the two could hold, and the hybrid hasn't tested any other charge. The valence-band top is the perfect cell's highest level, moved by r²SCAN's step from its k-point to the true top, and the gap of 3.7 eV is HSE06's by our DFT code. These values leave out spin–orbit coupling, which narrows the ground state's gap by 0.37 eV.", "As the Fermi level rises through the gap, the defect's charge goes from +2 to 0. (+2/0) lies 3.20 eV above the valence-band top and 0.53 eV below the conduction-band bottom. It takes more than one electron at once (negative U), and there the charge +1 lies 0.26 eV higher. No negative state was found to be stable in the gap.", "Counting from the valence-band top, the study from r²SCAN's energies, in the same gap, has (+2/0) at 3.19 eV. Not all of that study's levels are settled.", "At a charge of +2, it has 6 O at 1.87 to 2.31 Å, where Bi had 5 O at 2.16 to 2.56 Å, and one O atom has moved 1.0 Å towards the defect's site. At a charge of 0, it has 6 O at 1.90 to 2.11 Å, where Bi had 5 O at 2.16 to 2.56 Å, and one O atom has moved 1.0 Å towards the defect's site.", "Where Ta has a partly filled d or f shell, its levels are less sure, since its structures and spins come from semilocal functionals, and a hybrid too can misplace such a shell. No run was made at a negative charge, since the search stops where PBEsol shows no level of the defect's own for more electrons, so such a state isn't ruled out.", "The remaining notes are on the crystal's structure and ground state.", "Learned potentials relaxed some other structures of this formula and put them higher, and DFT didn't calculate them, so one may still be lower.", "Without spin–orbit coupling, a wide gap in r²SCAN of an oxide of Bi is typically within about 10% of the measured edge of absorption."], "on_the_method": {"known_error": "This sort of defect wasn't checked systematically, but donors' levels deeper than 0.1 eV were 0.3 eV from measured ones on average, and anion vacancies' 0.5 eV."}}, "run_times": {"this_property": ["Our DFT code, r²SCAN single point (22 atoms, 36 k-points): 19 s on 4 vCPUs (AMD EPYC).", "Our DFT code, HSE06 single point with band energies (22 atoms, 18 k-points, bands at 5 k-points): 1.8 min on 16 vCPUs (AMD EPYC).", "Our DFT code, r²SCAN single point with band energies (22 atoms, 75 k-points, bands at 4 k-points): 15 s on 16 vCPUs (Intel Xeon).", "Our DFT code, r²SCAN DFPT Γ-point phonons, permittivity and Born charges with their ground state (22 atoms, 36 k-points, further k-points of its own for the field's response): 92 s on 16 vCPUs (AMD EPYC).", "Our DFT code, r²SCAN DFPT Γ-point phonons with their ground state (22 atoms, 120 k-points): 3.4 min on 16 vCPUs (AMD EPYC).", "pydefect, finite-size charge corrections, 19 runs: 2 to 4 s each on 4 vCPUs (Intel Xeon), summing to 52 s.", "Its runs, timed or not, include those on the perfect crystal, and the semilocal search for the defect's structures."]}}